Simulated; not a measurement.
{"formula": "Ba3FeRu2O9", "space_group": "P6_3mc", "property": "electric field gradients and quadrupole couplings", "method": {"name": "r²SCAN+U (U = 2.5 eV on Fe)", "program": "dft", "known_error": "In our tests on 74 crystals, none a known magnet or with a U, 83 quadrupole couplings lay typically 10% from the measured ones, but small ones can be far off, and in four salts with nearly degenerate d orbitals Fe's Mössbauer splittings were mostly 1.6 to 3 times too large."}, "notes": ["The gradients are for atoms at rest. Vzz is the tensor's principal value of largest size. A coupling is the size of eQVzz/h, for the isotope's tabulated quadrupole moment Q (Stone, IAEA, INDC(NDS)-0833, 2021). A site's number counts its element's sites in the structure's order.", "The gradients are those of the magnetic state, whose order, uneven filling of the orbitals or slight distortion can give a site a gradient or an asymmetry that the structure's symmetry forbids. Where it makes a site's atoms differ, the largest is given. An NQR line leaves out the hyperfine field of that order, which would split it.", "The remaining notes are on the crystal's structure and ground state.", "r²SCAN+U can choose the wrong magnetic order, or give one to a crystal that really has none."], "caution": "Some of these results are doubtful; see the notes after them.", "values": {"sites": {"Ba1": {"Vzz_1e21_V_per_m2": 2.1, "asymmetry": 0.0, "isotope": "137Ba", "quadrupole_coupling_size_MHz": 12.0, "highest_NQR_line_MHz": 5.98}, "Ba2": {"Vzz_1e21_V_per_m2": 4.12, "asymmetry": 0.0, "isotope": "137Ba", "quadrupole_coupling_size_MHz": 23.5, "highest_NQR_line_MHz": 11.8}, "Ba3": {"Vzz_1e21_V_per_m2": 0.36, "asymmetry": 0.0, "isotope": "137Ba", "quadrupole_coupling_size_MHz": 2.08, "highest_NQR_line_MHz": 1.04}, "Fe": {"Vzz_1e21_V_per_m2": -0.48, "asymmetry": 0.0}, "Ru1": {"Vzz_1e21_V_per_m2": null}, "Ru2": {"Vzz_1e21_V_per_m2": null}, "O1": {"Vzz_1e21_V_per_m2": 8.98, "asymmetry": 0.01, "Vzz_axis": "along its bonds to Fe and Ru", "isotope": "17O", "quadrupole_coupling_size_MHz": 5.56, "highest_NQR_line_MHz": 1.67}, "O2": {"Vzz_1e21_V_per_m2": 8.95, "asymmetry": 0.05, "Vzz_axis": "towards a neighbouring Ru", "isotope": "17O", "quadrupole_coupling_size_MHz": 5.54, "highest_NQR_line_MHz": 1.66}, "O3": {"Vzz_1e21_V_per_m2": 7.18, "asymmetry": 0.66, "Vzz_axis": "towards a neighbouring Ru", "isotope": "17O", "quadrupole_coupling_size_MHz": 4.45, "highest_NQR_line_MHz": 1.24}}}, "structure": {"cell": {"a": 5.739, "c": 14.088}, "sites": [["Ba", "2a", 0, 0, 0], ["Ba", "2b", "1/3", "2/3", 0.1563], ["Ba", "2b", "1/3", "2/3", 0.8423], ["Fe", "2b", "1/3", "2/3", 0.5989], ["Ru", "2a", 0, 0, 0.2486], ["Ru", "2b", "1/3", "2/3", 0.4089], ["O", "6c", 0.163, 0.837, 0.6692], ["O", "6c", 0.1659, 0.8341, 0.329], ["O", "6c", 0.4849, 0.5151, 0.4957]], "relaxed_in": "r²SCAN+U (U = 2.5 eV on Fe)", "starting_structure": "a calculated one from the Alexandria database"}, "ground_state": {"method": "r²SCAN+U", "program": "dft", "energy_above_hull_meV_per_atom": 7, "magnetic_order": "antiferromagnetic"}, "notes_on_the_results": {"notes": ["In 10²¹ V/m², Vzz comes out as +0.09 (asymmetry 0.00) at Ru1 and −2.29 (asymmetry 0.00) at Ru2. That isn't given as a value, since it changes much with the k-points.", "By Löwdin's projections, O1's p orbital along the axis of Vzz holds 1.54 electrons, and the two across it 1.73 each on average; O2's p orbital along the axis of Vzz holds 1.52 electrons, and the two across it 1.71 each on average; O3's p orbital along the axis of Vzz holds 1.52 electrons, and the two across it 1.71 each on average. These counts move charge from anions to cations, so they compare only between sites with like neighbours, and to about 0.03 electron. In our tests an imbalance of under 0.2 electron followed the gradient poorly.", "At Ba1, Ba2, Ba3 and Fe, a coarser mesh of k-points may change the gradient by up to a quarter, or by 0.04 × 10²¹ V/m² where it is small.", "The remaining notes are on the crystal's structure and ground state.", "The crystal lies 7 meV per atom above another structure of this formula, one from the Materials Project in space group P6_3/mmc.", "The Ru ions lie on a symmetry axis and, by a rough count from the net moment, may have their d level partly filled, and no run started from a Jahn–Teller distortion that alternates from ion to ion. So r²SCAN+U could have missed a gap that needs such a distortion, or an order of the orbitals or charges.", "The electrons with a U may settle in several states, and this is the lowest that a search found in this cell.", "The crystal comes out as a metal with its U, which suits insulators: a U favours moments, and an order of charges or orbitals that would open a gap can be missed.", "The ground state leaves out spin–orbit coupling, which is strong on Ru, and can change or remove the moments, and with them the order and any gap."]}, "run_times": {"this_property": ["r²SCAN+U single point with electric field gradients, 2 runs (30 atoms, spin-polarised): 62 s (147 k-points) and 1.7 min (324 k-points) on 16 vCPUs (AMD EPYC).", "r²SCAN+U single point (30 atoms, 324 k-points, spin-polarised): 2.1 min on 16 vCPUs (AMD EPYC).", "Together these used 77 vCPU-minutes."]}}